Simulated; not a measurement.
{"formula": "Li3TlPa4S12", "space_group": "Im-3", "property": "electric field gradients and quadrupole couplings", "method": {"name": "r²SCAN", "program": "dft", "known_error": "In our tests on 74 crystals, 83 quadrupole couplings of various elements lay typically 10% from the measured ones, and within 25% four times in five, though small ones can be far off."}, "notes": ["The gradients are for atoms at rest. Vzz is the tensor's principal value of largest size. A coupling is the size of eQVzz/h, for the isotope's tabulated quadrupole moment Q (Stone, IAEA, INDC(NDS)-0833, 2021). The gradients are calculated with harder PAW data than usual, which can change the gradients at elements other than Pa by about a tenth.", "Spin–orbit coupling is left out, which can move the gradients at and beside Tl and Pa. In our tests it moved some heavy elements' by next to nothing, and Bi's in Bi₂Se₃ by over half.", "The remaining notes are on the crystal's structure and ground state.", "Few compounds of Pa have been made, so a missing competing phase is likelier than usual.", "The gap in r²SCAN is typically 20 to 30% too narrow, by our tests.", "With spin–orbit coupling a gap in r²SCAN is usually too narrow, so it needn't be nearer the real one than the gap without."], "structure": {"cell": {"a": 9.915}, "sites": [["Li", "6b", 0, 0.5, 0.5], ["Tl", "2a", 0, 0, 0], ["Pa", "8c", 0.25, 0.25, 0.25], ["S", "24g", 0, 0.1795, 0.3079]], "relaxed_in": "r²SCAN", "starting_structure": "a calculated one from the Alexandria database"}, "values": {"sites": {"Li": {"Vzz_1e21_V_per_m2": 0.172, "asymmetry": 0.09, "isotope": "7Li", "quadrupole_coupling_size_MHz": 0.166, "highest_NQR_line_MHz": 0.083}, "Tl": {"Vzz_1e21_V_per_m2": 0.0}, "Pa": {"Vzz_1e21_V_per_m2": 0.67, "asymmetry": 0.0, "Vzz_axis": "along ⟨111⟩"}, "S": {"Vzz_1e21_V_per_m2": 0.62, "asymmetry": 0.22, "isotope": "33S", "quadrupole_coupling_size_MHz": 1.04, "highest_NQR_line_MHz": 0.522}}}, "ground_state": {"method": "r²SCAN", "program": "dft", "energy_above_hull_meV_per_atom": 54, "magnetic_order": "none"}, "notes_on_the_results": {"notes": ["Among the atoms of Pa, Vzz lies along 4 different directions."]}, "run_times": {"this_property": ["r²SCAN single point with electric field gradients (20 atoms, 5×5×5 k-mesh, 800 eV cutoff): 16 s on 16 vCPUs (AMD EPYC)."]}}